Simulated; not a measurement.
{"formula": "SrYAl6", "space_group": "Pmm2", "property": "orbital make-up of the electronic states", "method": {"name": "r²SCAN, with Löwdin's projections of the states", "program": "our DFT code", "known_error": "In our tests on 61 crystals, our DFT code and VASP agreed within 0.05 eV on a centre and 1 point on a share nine times in ten, but another choice of orbitals often changes a share by 10 to 60% of itself, and typically moves a centre by 0.1 eV, or by 0.3 for an early metal's d and 0.7 for a metal's p."}, "notes": ["Our DFT code projects the states on free atoms' orbitals, made orthogonal by Löwdin's method, and our own script averages over energy, so counts and shares are approximate.", "A shell's centre is the mean energy of the middle 80% of its filled states, over all its element's atoms, and its marks are the means around their 10% and 90% points. Its count includes its share of the bonds, so a formally empty shell has one too.", "Energies are from the Fermi level, and states are counted down to −17 eV. A shell may have gaps between its marks, so its centre is a mean and needn't be a level. Weight in a distant band can pull a mark far out, and the centre too.", "Densities of states are of both spins, and are converged to about 5%, except beside narrow peaks and in dips. Those at the Fermi level are averaged over about 0.1 eV, so beside a steep edge they take in its tail.", "The rest of the states lies in shells that aren't named, such as most elements' outer s, or in no orbital, as between the atoms. Most metals' empty p shells aren't projected on, so their neighbours' counts and shares take in part of that weight.", "The empty d shell of Sr is projected on for the shares, and not for the counts.", "The d shells of Sr and Y are wide enough to take in part of the neighbours' states, so their weight in the filled states and at the Fermi level can be too high."], "values": {"filled_shells": {"Y 4d": {"electrons_per_atom": 2.3, "centre_eV": -1.79, "lower_mark_eV": -5.1, "upper_mark_eV": -0.3}, "Al 3p": {"electrons_per_atom": 2.2, "centre_eV": -3.16, "lower_mark_eV": -7.2, "upper_mark_eV": -0.7}}, "states_at_the_fermi_level_per_eV_per_atom": 0.41, "mean_states_per_eV_per_atom_in_ranges_from_the_fermi_level": {"−1.5 to 0 eV": 0.46, "−0.3 to 0 eV": 0.38, "0 to 0.3 eV": 0.38, "0 to 1.5 eV": 0.43}, "shares_at_the_fermi_level_percent": {"Al 3p": 50, "Y 4d": 24, "Sr 4d": 12, "the rest": 13}, "states_at_the_fermi_level_per_eV_per_atom_of_its_element": {"Sr 4d": 0.39, "Y 4d": 0.8, "Al 3p": 0.28}}, "structure": {"cell": {"a": 4.492, "b": 6.178, "c": 6.169}, "sites": [["Sr", "1a", 0, 0, 0], ["Y", "1d", 0.5, 0.5, 0.2236], ["Al", "1b", 0, 0.5, 0.8583], ["Al", "1c", 0.5, 0, 0.4047], ["Al", "2g", 0, 0.2568, 0.4807], ["Al", "2h", 0.5, 0.2803, 0.7404]], "relaxed_in": "r²SCAN", "starting_structure": "a calculated one from the Alexandria database"}, "ground_state": {"method": "r²SCAN", "program": "our DFT code", "energy_above_hull_meV_per_atom": 100, "magnetic_order": "none"}, "notes_on_the_results": {"notes": ["Within 1.5 eV of the Fermi level the density of states, per eV and atom and averaged over about 0.1 eV, is highest (0.70) at +1.25 eV. Within 1.5 eV of the Fermi level it is lowest (0.22) at +0.60 eV."]}, "run_times": {"this_property": ["Our DFT code, r²SCAN single point with density of states, 2 runs (8 atoms, 288 k-points, 1,815-point k-mesh for the density of states): 21 to 23 s each on 16 vCPUs (AMD EPYC).", "Of these, the runs added for the analysis of the shells (methods run: r²SCAN) used 6.1 vCPU-minutes.", "Of these, the runs added for the analysis of the Fermi level (methods run: r²SCAN) used 5.6 vCPU-minutes.", "A calculation may also rest on runs that weren't added for it."]}}